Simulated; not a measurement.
{"formula": "K3Cu3Th2S7", "space_group": "Cmcm", "property": "relaxed structure and ground state", "method": {"name": "rev-vdW-DF2", "program": "VASP 6.6.1", "in_general": "The crystal is relaxed with density functional theory in VASP, a plane-wave PAW code, using rev-vdW-DF2, a nonlocal van der Waals functional, with spin. DFT starts from a learned potential's guess (PET-MAD or PET-OMat) where that lies near the starting structure, and from the starting structure too where the guess goes far. A few collinear magnetic orders are tried wherever a moment survives, and the relaxation keeps the starting symmetry unless such an order lowers it. All this is at 0 K, for perfectly ordered crystals, without zero-point energy, spin–orbit coupling or a Hubbard U. VASP gives the energies, forces and stresses, and our own optimiser moves the atoms and the cell, with the stress corrected for the finite cutoff.", "caveats": ["Its structure was published in Pbcn, which lies within 0.1 Å of Cmcm, the group used here."]}, "notes": ["Thorium has no stable isotope, so this crystal is radioactive."], "structure": {"cell": {"a": 4.041, "b": 14.013, "c": 24.588}, "sites": [["K", "4c", 0, 0.0683, 0.25], ["K", "8f", 0, 0.4543, 0.5616], ["Cu", "4c", 0, 0.3405, 0.25], ["Cu", "8f", 0, 0.2631, 0.0378], ["Th", "8f", 0, 0.1903, 0.6419], ["S", "4c", 0, 0.7465, 0.25], ["S", "8f", 0, 0.14, 0.5319], ["S", "8f", 0, 0.1796, 0.1206], ["S", "8f", 0, 0.4368, 0.1727]], "relaxed_in": "rev-vdW-DF2", "starting_structure": "a calculated one from the Materials Project", "before_relaxation": {"space_group": "Cmcm", "cell": {"a": 4.068, "b": 14.262, "c": 24.76}, "sites": [["K", "4c", 0, 0.0692, 0.25], ["K", "8f", 0, 0.4539, 0.5622], ["Cu", "4c", 0, 0.3406, 0.25], ["Cu", "8f", 0, 0.2633, 0.0376], ["Th", "8f", 0, 0.1908, 0.6419], ["S", "4c", 0, 0.7488, 0.25], ["S", "8f", 0, 0.1426, 0.5326], ["S", "8f", 0, 0.1825, 0.12], ["S", "8f", 0, 0.4334, 0.1726]]}}, "values": {"volume_Å3_per_atom": 23.2, "density_g_per_cm3": 4.75, "formation_energy_eV_per_atom": -1.4, "band_gap_eV": 1.39, "least_direct_gap_eV": 1.39, "magnetic_order": "none"}, "measured": ["Measured at an unlisted temperature, in space group Pbcn: a = 4.051 Å, b = 14.023 Å and c = 24.633 Å (Selby et al., Inorganic Chemistry, 2005; COD 4309517). The relaxed volume is 0.5% smaller. The relaxed crystal is more symmetric than the measured one: its cell's shape differs by strains of up to 0.1%, and its atoms are displaced by up to 0.05 Å. The measured crystal has twice as many atoms in its primitive cell."], "notes_on_the_results": {"notes": ["Relaxed K₃Cu₃Th₂S₇: space group Cmcm, 30 atoms in the primitive cell, 23.20 Å³ per atom, 4.75 g/cm³", "Neighbours: K1 has 8 S (2 at 3.21, 4 at 3.33 and 2 at 3.54 Å). K2 has 7 S at 3.11 to 3.37 Å and 1 K at 3.29 Å. Cu1 has 4 S (2 at 2.33 and 2 at 2.41 Å) and 4 Th at 3.37 Å [CuS₄ tetrahedron]. Cu2 has 4 S (1 at 2.35, 1 at 2.43 and 2 at 2.44 Å), 2 Cu at 2.77 Å and 2 Th at 3.33 Å [CuS₄ tetrahedron, angles 105 to 112°]. Th has 6 S (2 at 2.77 and 4 at 2.80 Å) and 4 Cu (2 at 3.33 and 2 at 3.37 Å) [ThS₆ octahedron, angles 87 to 96°]. S1 has 2 Cu at 2.41 Å (114° apart), 2 Th at 2.80 Å and 2 K at 3.21 Å. S2 has 3 Cu (1 at 2.43 and 2 at 2.44 Å), 1 Th at 2.80 Å and 4 K (2 at 3.33 and 2 at 3.37 Å). S3 has 1 Cu at 2.35 Å, 2 Th at 2.77 Å and 3 K (2 at 3.11 and 1 at 3.54 Å). S4 has 1 Cu at 2.33 Å, 2 Th at 2.80 Å and 3 K (1 at 3.13 and 2 at 3.33 Å). The shortest K–Cu distance is 3.63 Å.", "Formation energy: −1.400 eV per atom, from bcc K (space group Im-3m), fcc Cu (space group Fm-3m), fcc Th (space group Fm-3m) and orthorhombic S₈ (space group Fddd).", "Magnetism: no moments survive from a start with parallel spins.", "Band gap (rev-vdW-DF2): 1.39 eV, direct, at the zone-boundary point k = (0, 1, 0). Here k is in the reciprocal axes of the conventional cell."]}, "run_times": {"this_calculation": ["The learned potential PET-MAD, first guess at the structure, which DFT may not use (30 atoms): 20 s on 4 vCPUs (AMD EPYC).", "VASP, rev-vdW-DF2 single point, 2 runs (30 atoms): 3.2 min (12 k-points, spin-polarised, light settings) and 9.7 min (40 k-points) on 32 vCPUs (Intel Xeon).", "The learned potential PET-OMat, finite-difference Hessian to precondition DFT's relaxation (30 atoms): 10 s on 4 vCPUs (Intel Xeon).", "VASP, rev-vdW-DF2 relaxation (30 atoms, 12 k-points, 5 steps): 12 min on 32 vCPUs (Intel Xeon).", "VASP, rev-vdW-DF2 single point with band energies (30 atoms, 20 k-points, bands at 59 k-points): 21 min on 32 vCPUs (AMD EPYC).", "Together these used 25 vCPU-hours."]}}